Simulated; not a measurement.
{"formula": "Cu3Ag", "space_group": "P4/nmm", "property": "Bader charges", "method": {"name": "r²SCAN, with Bader's analysis of the density", "program": "our DFT code", "known_error": "In our tests on over 100 crystals, our DFT code's and VASP's mean charges of an element differed by 0.01 e in the median, and by about 0.3 e at most, in perchlorates, where our DFT code's match a calculation with all the electrons."}, "notes": ["Sites are numbered by element in the order of the structure's list, and are given only where an element's atoms differ by 0.05 e or more.", "A Bader charge is not an oxidation state: in a salt it's usually smaller, and in an alloy it also counts how the atoms share the space.", "Our own script averages the atoms' charges, and gives any maximum of the density on a bond between two like atoms of a non-metal or metalloid to those atoms.", "Electrons between the atoms, as in an electride, count as an atom's unless the density has a maximum there."], "caution": "The crystal's structure or ground state is in some doubt; see the notes after the results.", "values": {"mean_charges_e": {"Cu": 0.02, "Ag": -0.05}, "charges_of_unlike_sites_e": {"Cu1": 0.0, "Cu2": 0.06, "Cu3": -0.01}, "mean_basin_volumes_Å3": {"Cu": 11.8, "Ag": 16.4}}, "structure": {"origin_choice": 2, "cell": {"a": 2.772, "c": 13.468}, "sites": [["Cu", "2c", 0.25, 0.25, 0.056], ["Cu", "2c", 0.25, 0.25, 0.2796], ["Cu", "2c", 0.25, 0.25, 0.8324], ["Ag", "2c", 0.25, 0.25, 0.5814]], "relaxed_in": "r²SCAN", "starting_structure": "a calculated one from the Open Quantum Materials Database"}, "ground_state": {"method": "r²SCAN", "program": "our DFT code", "energy_above_hull_meV_per_atom": 57, "magnetic_order": "none"}, "notes_on_the_results": {"notes": ["The remaining notes are on the crystal's structure and ground state.", "The crystal's relaxation began in space group Pmmn with 8 atoms in the primitive cell, and ended within 0.03 Å of the higher symmetry of space group P4/nmm.", "Learned potentials relaxed some other structures of this formula and put them higher, and DFT didn't calculate them, so one may still be lower."]}, "run_times": {"this_property": ["Our DFT code, r²SCAN single point with Bader charges (8 atoms, 900 k-points): 38 s on 4 vCPUs (AMD EPYC)."]}}